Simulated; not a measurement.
{"formula": "CeAg2Ge2", "space_group": "I4/mmm", "property": "a calculation that gave no result", "of": {"calculation": "harmonic phonons", "settings": {"functional": "r2SCAN", "listed": true, "wide": true}}, "method": {"name": "harmonic phonons, for the crystal as relaxed in r²SCAN", "program": "dft"}, "notes": ["The remaining notes are on the crystal's structure and ground state.", "r²SCAN leaves the 4f electron of trivalent Ce at the Fermi level, which can make an insulator a metal. A partly filled 4f shell has several states in r²SCAN, and a calculation can end in one that is up to 0.1 eV per atom above the lowest.", "r²SCAN can give a metal moments that are too large, or that the real one lacks, and can choose the wrong order."], "caution": "The crystal's structure or ground state is in some doubt; see the notes after the results.", "structure": {"cell": {"a": 4.308, "c": 11.046}, "sites": [["Ce", "2a", 0, 0, 0], ["Ag", "4d", 0, 0.5, 0.25], ["Ge", "4e", 0, 0, 0.3897]], "relaxed_in": "r²SCAN", "starting_structure": "a measured one from the Crystallography Open Database"}, "ground_state": {"method": "r²SCAN", "program": "dft", "energy_above_hull_meV_per_atom": 0, "magnetic_order": "ferromagnetic", "kind_of_order_is_decided_in_this_method": false}, "notes_on_the_results": {"notes": ["It was stopped before it finished.", "The remaining notes are on the crystal's structure and ground state.", "The magnetic order is undecided, since the lowest states are too close to rank with confidence.", "The magnetic order is in doubt, since the runs that ranked the orders may have filled the orbitals differently.", "An earlier run with moments ended about 35 meV per atom below the ground state that is given, in a state of the electrons that the final runs didn't find again. So the crystal's energy is probably too high by about that, and the differences between its magnetic orders are in doubt."]}, "run_times": {"this_calculation": ["r²SCAN single point, 16 runs (spin-polarised): from 11 min (10 atoms, 512 k-points) to 56 min (20 atoms, 256 k-points) on 16 vCPUs (Intel Xeon), summing to 7.0 h.", "r²SCAN single point (5 atoms, 1,024 k-points, spin-polarised): 2.8 min on 4 vCPUs (Intel Xeon).", "r²SCAN single point, 12 runs (spin-polarised): from 17 min (10 atoms, 512 k-points) to 1.9 h (20 atoms, 256 k-points) on 32 vCPUs (Intel Xeon), summing to 11 h.", "r²SCAN single point, with its SCF unconverged, 36 runs (spin-polarised): from 22 min (10 atoms, 512 k-points) to 2.6 h (20 atoms, 256 k-points) on 16 vCPUs (Intel Xeon), summing to 46 h.", "Together these used 1202 vCPU-hours."]}}